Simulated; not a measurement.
{"formula": "C12H14BiBr5N2", "space_group": "P2_1/c", "property": "effective masses", "method": {"name": "r²SCAN+rVV10 without spin–orbit coupling or phonons, as the bare bands' conductivity masses, averaged over each edge's carriers at 300 K", "program": "The DFT code and BoltzTraP2 26.3.1"}, "notes": ["A carrier's mass is the harmonic mean over directions.", "The distance to the next band is the least at one k-point, among the states within 0.1 eV of the edge.", "Spin–orbit coupling on its heavy atoms can change the masses markedly.", "Coordinates of k are in the reciprocal axes of the conventional cell.", "The remaining notes are on the crystal's structure and ground state.", "Without spin–orbit coupling, the gap in r²SCAN+rVV10 of a compound of Pb, Bi or Po can be far wider than the real one, as it is in PbTe and Bi₂Te₃.", "With spin–orbit coupling a gap in r²SCAN+rVV10 is usually too narrow, so it needn't be nearer the real one than the gap without."], "caution": "Some of these results are doubtful; see the notes after them.", "values": {"electron_mass_mₑ": 3.4, "electron_masses_by_direction_mₑ": {"at 2° from a": 1.9, "along b": 4.2, "at 2° from the normal to the ab plane": 11}, "electron_density_of_states_mass_mₑ": 4.2, "effective_density_of_conduction_states_at_300_K_per_cm3": 2.2e+20, "conduction_bottom_at": "zone-boundary point k = (0.5, 0, 0)", "distance_to_the_next_conduction_band_eV": 0.0, "hole_mass_mₑ": 1.1, "hole_masses_by_direction_mₑ": {"along a": 0.42, "along b": 3.5, "normal to the ab plane": 9.3}, "hole_density_of_states_mass_mₑ": 2.2, "effective_density_of_valence_states_at_300_K_per_cm3": 8e+19, "valence_top_at": "zone-boundary point k = (0.5, 0, 0)", "distance_to_the_next_valence_band_eV": 0.0}, "structure": {"cell": {"a": 5.808, "b": 16.461, "c": 10.054, "beta": 101.89}, "sites": [["N", "4e", 0.4775, 0.2053, 0.4075], ["H", "4e", 0.2242, 0.2219, 0.5223], ["H", "4e", 0.2269, 0.0783, 0.5913], ["H", "4e", 0.2525, 0.5358, 0.1541], ["H", "4e", 0.2763, 0.6804, 0.2099], ["H", "4e", 0.2946, 0.1962, 0.805], ["H", "4e", 0.3917, 0.6933, 0.6791], ["H", "4e", 0.4811, 0.1723, 0.9632], ["Bi", "2a", 0, 0, 0], ["C", "4e", 0.3364, 0.1772, 0.4879], ["C", "4e", 0.3412, 0.0969, 0.5243], ["C", "4e", 0.371, 0.5732, 0.1102], ["C", "4e", 0.3814, 0.6545, 0.1432], ["C", "4e", 0.4651, 0.2083, 0.8711], ["C", "4e", 0.4926, 0.0427, 0.4779], ["Br", "2b", 0.5, 0, 0], ["Br", "4e", 0.0343, 0.1551, 0.1305], ["Br", "4e", 0.079, 0.5813, 0.7539]], "relaxed_in": "r²SCAN+rVV10", "starting_structure": "a measured one from the Crystallography Open Database"}, "ground_state": {"method": "r²SCAN+rVV10", "program": "dft", "energy_above_hull_meV_per_atom": 163, "magnetic_order": "none"}, "notes_on_the_results": {"on_the_method": {"known_error": "We have no test on bands as narrow as its electrons', whose masses depend strongly on the functional, and whose real carriers often hop as small polarons."}}, "run_times": {"this_property": ["r²SCAN+rVV10 single point with band energies, 7 runs (68 atoms, 12 k-points): from 14 s (bands at 1 k-point) to 1.8 min (bands at 320 k-points) on 16 vCPUs (AMD EPYC), summing to 7.3 min.", "BoltzTraP2, band interpolation and Boltzmann transport (68 atoms, 8 bands, 633 irreducible k-points): 8 s on 4 vCPUs (Intel Xeon).", "Together these used 2.0 vCPU-hours."]}}